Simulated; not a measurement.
{"formula": "HfFe2", "space_group": "P6_3/mmc", "property": "orbital make-up of the electronic states", "method": {"name": "r²SCAN, with Löwdin's projections of the states", "program": "our DFT code", "known_error": "In our tests on 61 crystals, our DFT code and VASP agreed within 0.05 eV on a centre and 1 point on a share nine times in ten, but another choice of orbitals often changes a share by 10 to 60% of itself, and typically moves a centre by 0.1 eV, or by 0.3 for an early metal's d and 0.7 for a metal's p."}, "notes": ["Our DFT code projects the states on free atoms' orbitals, made orthogonal by Löwdin's method, and our own script averages over energy, so counts and shares are approximate.", "A shell's centre is the mean energy of the middle 80% of its filled states, over all its element's atoms, and its marks are the means around their 10% and 90% points. Its count includes its share of the bonds, so a formally empty shell has one too.", "Energies are from the Fermi level, and states are counted down to −12 eV, or −17 for Hf 5d. A shell may have gaps between its marks, so its centre is a mean and needn't be a level. Weight in a distant band can pull a mark far out, and the centre too.", "Densities of states are of both spins, and are converged to about 5%, except beside narrow peaks and in dips. Those at the Fermi level are averaged over about 0.1 eV, so beside a steep edge they take in its tail.", "The rest of the states lies in shells that aren't named, such as most elements' outer s, or in no orbital, as between the atoms. Most metals' empty p shells aren't projected on, so their neighbours' counts and shares take in part of that weight.", "These states are calculated without spin–orbit coupling, which would split Hf 5d.", "The remaining notes are on the crystal's structure and ground state.", "r²SCAN puts the magnetic metals Cr, Fe and Co too low in energy beside many of their compounds, so one that has been made can seem unstable, most of all where that element is among its competing phases.", "r²SCAN can give a metal moments that are too large, or that the real one lacks, and can choose the wrong order."], "values": {"filled_shells": {"Hf 5d": {"electrons_per_atom": 3.2, "centre_eV": -2.39, "lower_mark_eV": -4.6, "upper_mark_eV": -0.8}, "Fe 3d": {"electrons_per_atom": 6.7, "centre_eV": -2.53, "lower_mark_eV": -4.3, "upper_mark_eV": -1.0}}, "states_at_the_fermi_level_per_eV_per_atom": 0.52, "mean_states_per_eV_per_atom_in_ranges_from_the_fermi_level": {"−1.5 to 0 eV": 1.16, "−0.3 to 0 eV": 0.47, "0 to 0.3 eV": 0.5, "0 to 1.5 eV": 0.96}, "shares_at_the_fermi_level_percent": {"Fe 3d": 53, "Hf 5d": 29, "the rest": 18}, "states_at_the_fermi_level_per_eV_per_atom_of_its_element": {"Hf 5d": 0.45, "Fe 3d": 0.41}}, "structure": {"cell": {"a": 4.978, "c": 16.24}, "sites": [["Hf", "4e", 0, 0, 0.0941], ["Hf", "4f", "1/3", "2/3", 0.1561], ["Fe", "4f", "1/3", "2/3", 0.6243], ["Fe", "6g", 0.5, 0, 0], ["Fe", "6h", 0.8342, 0.6684, 0.25]], "relaxed_in": "r²SCAN", "starting_structure": "a calculated one from the Materials Project"}, "ground_state": {"method": "r²SCAN", "program": "our DFT code", "energy_above_hull_meV_per_atom": 8, "magnetic_order": "ferrimagnetic"}, "notes_on_the_results": {"notes": ["Within 1.5 eV of the Fermi level the density of states, per eV and atom and averaged over about 0.1 eV, is highest (2.37) at −1.15 eV. It stays above half of that from −1.88 to −0.83 eV, which reaches beyond those 1.5 eV. Within 1.5 eV of the Fermi level it is lowest (0.28) at −0.45 eV.", "The remaining notes are on the crystal's structure and ground state.", "The crystal lies 8 meV per atom above another structure of this formula, one from the Materials Project in space group Fd-3m."]}, "run_times": {"this_property": ["Our DFT code, r²SCAN single point with density of states (24 atoms, 192 k-points, 900-point k-mesh for the density of states, spin-polarised): 3.8 min on 16 vCPUs (Intel Xeon)."]}}